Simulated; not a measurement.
{"formula": "Hf5TaC6", "space_group": "C2/m", "property": "dilute substitutional solute", "of": {"solute": "O", "on_the_site_of": "C"}, "method": {"name": "r²SCAN supercell, relaxed in a fixed cell and corrected for its strain", "program": "dft", "known_error": "In pure non-magnetic metals, plain r²SCAN missed 22 measured heats of solution by 0.13 eV on average and up to 0.5, 32 changes of volume by 0.6 Å³ and up to 3.8, with transition metals' the worst, and 18 bindings with a vacancy by 0.07 eV and up to 0.2, and all three heats at saturation were 0.3 to 0.7 eV too high; no compound was checked."}, "notes": ["One atom of O took the place of one of C in a supercell of 72 atoms that repeats every 9.8 Å, and the atoms were relaxed in the fixed cell. Each of two unlike sites was calculated.", "An element's sites are numbered in the order in which the structure lists them.", "The values leave out spin–orbit coupling."], "values": {"replaces": "C", "site": ["C", "4i", 0.2545, 0, 0.7464], "heat_of_solution_from_its_element_eV": -5.1, "chemical_potential_of_the_replaced_atom_for_that_heat_from_its_element_eV": -1.38, "heat_of_solution_at_saturation_eV": 0.31, "change_of_volume_Å3_per_solute_atom": -0.4}, "structure": {"cell": {"a": 5.642, "b": 9.77, "c": 5.64, "beta": 109.48}, "sites": [["Hf", "2a", 0, 0, 0], ["Hf", "4g", 0, 0.333, 0], ["Hf", "4h", 0, 0.1665, 0.5], ["Ta", "2d", 0, 0.5, 0.5], ["C", "4i", 0.2545, 0, 0.7464], ["C", "8j", 0.2459, 0.3361, 0.7461]], "relaxed_in": "r²SCAN", "starting_structure": "a calculated one from the Alexandria database"}, "ground_state": {"method": "r²SCAN", "program": "dft", "energy_above_hull_meV_per_atom": 0, "magnetic_order": "none"}, "notes_on_the_results": {"notes": ["Its heat of solution on C1 is −5.10 eV, counted from O₂ molecules, so dissolving it gives off heat. That is for the growth of the host that favours the solute most, with a chemical potential, counted from the element at 0 K, of −1.38 eV for C, in equilibrium with solid HfC from the Materials Project and solid Ta₂C from the Materials Project. The heat would be −5.08 eV on C2. At saturation the heat on C1 is 0.31 eV, with chemical potentials, counted from the elements at 0 K, of −5.19 eV for O and −1.17 eV for C, in equilibrium with solid Ta₂C from the Materials Project, solid HfO₂ from the Materials Project and solid Hf₁₀C₉O from our own calculations. That heat depends on how stable solid Hf₁₀C₉O really is, for which only a predicted structure was used. The higher the heat at saturation, the less dissolves there. The other elements' sites weren't calculated, and may be cheaper.", "With the O on C1, relaxing moves the nearest atoms: 1 Ta by 0.17 Å outwards; 5 Hf by 0.05 Å outwards on average. The O ends 0.09 Å off the site, and as nearest neighbours has 5 Hf at 2.35 Å and 1 Ta at 2.52 Å. By the cell's stress and the host's bulk modulus, each atom of O would shrink the crystal by 0.4 Å³, or 3% of a mean atom's volume. This state has no moments, and no run started with one on the solute.", "On C2 the O would change the volume by −0.4 Å³, and has 5 Hf at 2.35 Å and 1 Ta at 2.51 Å.", "No site between the atoms was calculated. Each cell was relaxed again after the O had been pushed 0.3 Å off its place, so that no symmetry could hold it. That gained no more than 0.02 eV. A lower form may still have been missed. Zero-point motion and the entropy of vibrations are left out."]}, "run_times": {"this_property": ["Choice of a supercell: 3 s on 16 vCPUs (AMD EPYC).", "r²SCAN single point (12 atoms, 1,080 k-points): 3.1 min on 4 vCPUs (AMD EPYC 7R43).", "r²SCAN single point, 2 runs (12 atoms, 1,080 k-points): 47 to 68 s each on 4 vCPUs (Intel Xeon 6975P-C).", "r²SCAN single point, 3 runs (72 atoms): from 6 s (3×3×3 k-mesh, spin-polarised) to 10 s (180 k-points) on one H100 GPU, summing to 24 s.", "r²SCAN single point (72 atoms, 180 k-points): 6.5 min on 16 vCPUs (AMD EPYC).", "r²SCAN relaxation in a fixed cell, 2 runs (72 atoms, 3×3×3 k-mesh): 7 s (4 steps) and 7 s (6 steps) on one H100 GPU.", "r²SCAN relaxation in a fixed cell, 4 runs (72 atoms, 3×3×3 k-mesh): from 62 s (4 steps) to 2.5 min (6 steps) on 16 vCPUs, summing to 6.4 min.", "Together these used 3.8 vCPU-hours and 38 s of an H100.", "Its runs, timed or not, include those on the perfect crystal, but not any shared ones behind its elements' energies and its competing phases."]}}